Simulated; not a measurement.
{"formula": "Sc4RuIr2", "space_group": "R-3m", "property": "optical response and colour of a metal", "method": {"name": "r²SCAN", "program": "dft", "known_error": "In our tests on 21 metals, its reflectance near 633 nm missed the measured one by 4 percentage points in the median, but by 19 to 28 in copper, TiN and AuAl₂, and in an earlier test by 38 in VN."}, "notes": ["The spectrum is that of independent particles, without local fields or spin–orbit coupling. The free electrons' damping isn't calculated, but taken as 0.1 eV. The transitions between bands are smeared by 0.1 eV, and their lifetimes, which would smooth peaks and dips, are left out.", "A reflectance is a flat surface's at normal incidence, and the colour is that of its mirror reflection in daylight. They and ε are means over polarisations. The film is free-standing and has that mean ε, and the sunlight is AM1.5G. The sphere is far smaller than the wavelength, and a value for a range is a mean over photon energy. The dip is the lowest clear local minimum from 390 to 750 nm, and its place is only rough.", "The lowest plasmon is taken as the first energy at which ε₁ rises through zero with an ε₂ under 2, or under 5 if that zero is sharp. The strongest peak of energy loss can lie far higher. Over 8 eV ε₁ often grazes zero, so the plasmon can be many eV wide, and another zero could have counted. Its energy hasn't been tested against measurement."], "structure": {"cell": {"a": 4.527, "c": 21.929}, "sites": [["Sc", "6c", 0, 0, 0.1259], ["Sc", "6c", 0, 0, 0.3768], ["Ru", "3a", 0, 0, 0], ["Ir", "6c", 0, 0, 0.251]], "relaxed_in": "r²SCAN", "starting_structure": "a calculated one from the Alexandria database"}, "values": {"unscreened_plasma_energy_of_free_electrons_eV": 2.82, "polarisation_of_plasmon_and_onset": "none, as they are those of the mean ε", "lowest_plasmon_eV": 11.75, "interband_onset_eV": null, "reflectance_percent": {"450 nm": 40, "550 nm": 44, "633 nm": 48, "650 nm": 51}, "permittivity_at_633_nm": {"ε1": -1.1, "ε2": 13}, "dip_in_reflectance": {"wavelength_nm": 490, "reflectance_percent": 37}, "interband_ε2": {"0.5 eV": 70, "0.75 eV": 54, "1 eV": 45, "1.25 eV": 33, "1.5 eV": 23, "2 eV": 13, "3 eV": 15, "5 eV": 13}, "plasmonic_quality_−ε1/ε2_at_633_nm": 0.09, "colour_CIELAB": {"L*": 72, "a*": 5, "b*": 4, "C*": 7}, "sunlight_absorbed_by_an_opaque_piece_percent": 44, "daylight_through_a_10_nm_film_percent": 36, "width_of_hyperbolic_range_eV": 0.0, "absorption_of_a_small_sphere_in_water_um2_per_um3": {"400 to 700 nm": 16, "700 to 1350 nm": 5.5}, "mean_interband_ε2_from_800_to_2500_nm": 44}, "ground_state": {"method": "r²SCAN", "program": "dft", "energy_above_hull_meV_per_atom": 40, "magnetic_order": "none"}, "notes_on_the_results": {"notes": ["The mean ε₁ first rises through zero at 2.04 eV, but with an ε₂ of 13 that is too damped to count as a plasmon. The lowest zero that is sharp, or has little loss, is the plasmon at 11.75 eV.", "Up to 8 eV, the mean ε₂ of the transitions between bands has a local peak of 16 at 3.6 eV. It is already over 1 at 0.3 eV, the lowest energy that is looked at, so no onset is given. A clear window, in which it stays under 1 just above the plasmon, is looked for only where the plasmon lies under 5 eV.", "Between 0.5 and 5 eV, a small sphere of it in water absorbs with its most prominent peak at 2.36 eV, where its cross-section for each volume is 19 μm² per μm³ and ε is 1.3 + 11i for the polarisation that absorbs most. By 5 eV that cross-section has risen further, to 42. The sphere's plasmon needs ε₁ near −3.5 and a small ε₂.", "From 4.08 eV to 4.43 eV, ε₁ is negative for one polarisation and positive for another, and that is the widest of several such stretches. But to count as hyperbolic it has to be larger in size than ε₂ in both, and no such range is 0.05 eV wide. Within that stretch it comes nearest at 4.28 eV, where ε is 0.64 + 14i across c and −1.3 + 15i along c."]}, "run_times": {"this_property": ["r²SCAN single point with independent-particle optics (7 atoms, 500 k-points, 123 bands, k·p interpolation between the k-points): 87 s on 4 vCPUs (AMD EPYC)."]}}